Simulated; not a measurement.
{"film": "amorphous SiO₂ of ordinary density, built by bond switching", "guest": "Hf", "method": "Plane-wave PAW DFT in our DFT code, at Γ, in fixed periodic cells with one added atom of the guest. Many starts were proposed by a learned potential, and r²SCAN found every structure here, with a cutoff of 330 eV, coarse grids and a held total spin. Energies are single points at those structures, with a free spin and the program's search for lower electronic states, in r²SCAN, r²SCAN+rVV10 and PBEsol at 570 eV, and in HSE06 and DD-PBE0 at 510 eV. (The cutoffs are smooth, and the program's warnings quote their upper ends, 10% higher.) Another method may prefer another site, spin or path than r²SCAN's. DD-PBE0 is PBE0 with 1/ε∞ of exact exchange, here 0.47. A full shell with a wide gap was tested for a magnetic state only in r²SCAN. There is no spin–orbit coupling, and no thermal or zero-point term. A cell's highest filled and lowest empty Kohn–Sham levels are given where they lie at the guest, shifted for its images, which can put them outside the gap.", "cells": "The film is modelled by 5 periodic cells, with no surface, which were chosen from 12 for a low energy and a wide gap. Each was built from chosen groups, with no dangling bond, by Wooten, Winer and Weaire's bond switching on our own rough springs, at a chosen 2.2 g/cm³, so its chemistry is assumed, and a deposited film has more defects. The learned potential PET-MAD-S 1.6 then relaxed each, with or without a brief anneal, and kept whichever of 50 or more local disturbances lowered it, and r²SCAN+rVV10 relaxed it to zero stress. This record uses 2 of them.", "check_against_measurements": "We found no measured energy of solution or charge level to check these against. Ten ions' bonds in silica, two silicate glasses and As₂Se₃ were a mean of 3.7% from those in X-ray absorption, and mostly too long, which missed our mark of 3%. The measured ions have compensating charges nearby, which these lack, and six are in a glass of another composition.", "known_errors": "Cells scatter by a median 0.14 eV, and in 10 trials another seed's first search moved the stablest energy by a mean of 0.15 eV (each about 6% of a typical one), and at worst by 0.65 eV. In cells four times as large, 9 energies at charge +1 moved by a mean of 0.02 eV (about 1%), 16 at +2 by 0.10 eV (2%), and 10 at higher charges by 0.25 eV (5%), and at worst by 0.53 eV. About a tenth of charged sites have a potential that is centred away from the guest, and can be further off. VASP's r²SCAN, at the same structures, differed from 21 energies of solution by a mean of 0.04 eV (1.5%). A search twice as hard found a site over 0.1 eV lower for 16 of 81 charges, and ended that much higher for 3. Real films have rarer and deeper sites, and other defects, than a few small cells do, and their density may differ.", "film_alone": {"atoms_in_a_cell": {"Si": 36, "O": 72}, "density_g_per_cm3": 2.27, "r²SCAN_permittivity_at_Γ_as_a_median_of_three_cells": {"static": 3.81, "optical": 2.13}, "gap_at_Γ_eV": {"r²SCAN": 6.45, "r²SCAN+rVV10": 6.32, "PBEsol": 5.72, "HSE06": 7.55, "DD-PBE0": 10.63}}, "definitions": "An energy of solution is that of moving one atom from its own crystal (hcp Hf, relaxed in each semilocal method on a dense mesh), or from the vacuum, to the lowest site found in a cell. Any electrons go to or from the middle of that method's gap. A real contact sets another Fermi level, and each eV higher adds the charge × 1 eV, so a negative energy needn't mean that the metal dissolves. A charge is the whole cell's, and needn't be the guest's oxidation state. Its images are corrected by Kumagai and Oba's scheme. Charges from 0 to +3 were tried. A learned potential relaxed over 100 starts in a cell, in its voids and its bonds, and at each charge r²SCAN relaxed the lowest few and some others. The guest replaces no atom, so a slow reaction with the film could end lower. A charge has values only if r²SCAN leaves no loose electron, hole or spin in the film in at least half of the cells, though the film's own bonds may take up or give a pair of electrons. A level under 0 or over the gap lies in a band. Two of the film's atoms count as bonded up to 0.33 Å over their covalent radii's sum, unless both are Si, Ge, B or P and they share two or more N, O or C neighbours. A bond is listed as broken or made only if their distance also changes by over 0.5 Å, and a metal's contacts with metals, Si or Ge aren't listed.", "stablest_charge_at_mid-gap": {"r²SCAN": "+1", "r²SCAN+rVV10": "+1", "PBEsol": "+1", "HSE06": "+2", "DD-PBE0": "+2"}, "its_mean_energy_of_solution_eV": {"from_its_crystal": {"r²SCAN": 1.39, "r²SCAN+rVV10": 1.26, "PBEsol": 1.56}, "from_the_free_atom": {"r²SCAN": -4.97, "r²SCAN+rVV10": -5.43, "PBEsol": -5.5, "HSE06": -4.89, "DD-PBE0": -5.3}}, "references'_moments_μB": {"the_free_atom": 2.0}, "mean_charge_levels_over_the_valence_edge_eV": {"r²SCAN": {"+3/+2": 0.5, "+2/+1": 2.98, "+1/0": 3.72}, "r²SCAN+rVV10": {"+3/+2": 0.52, "+2/+1": 2.99, "+1/0": 3.72}, "PBEsol": {"+3/+2": -0.02, "+2/+1": 2.77, "+1/0": 3.36}, "HSE06": {"+3/+2": 1.32, "+2/+1": 3.86, "+1/0": 4.47}, "DD-PBE0": {"+3/+2": 3.55, "+2/+1": 5.67, "+1/0": 6.38}}, "methods_agree_on": {"the_stablest_charge": false, "the_sign_from_its_crystal": true, "the_sign_from_the_free_atom": true}, "by_charge": {"0": {"mean_from_its_crystal_eV": {"r²SCAN": 1.89, "r²SCAN+rVV10": 1.82, "PBEsol": 2.07}, "mean_from_the_free_atom_eV": {"r²SCAN": -4.47, "r²SCAN+rVV10": -4.86, "PBEsol": -4.99, "HSE06": -4.12, "DD-PBE0": -3.87}, "r²SCAN_lowest_sites": {"cell 1": {"from_its_crystal_eV": 1.88, "film's_bonds_changed": {"broken": {"Si–O": 3}}, "neighbours_Å": "O 1.92, O 1.99, O 2.03, O 2.21, Si 2.81", "guest's_Bader_charge_e": 2.5, "cell's_moment_μB": 0, "highest_filled_level": {"over_the_film's_valence_edge_eV": 1.48, "share_on_the_guest": 0.21}, "lowest_empty_level": {"over_the_film's_valence_edge_eV": 5.46, "share_on_the_guest": 0.09}, "atoms_within_3.6_Å_of_the_guest_xyz": "O -1.35 0.48 1.27; O 1.64 -0.12 1.13; O -0.73 1.39 -1.29; O 1.45 0.48 -1.60; Si -1.30 -2.36 -0.80; Si 0.36 1.60 -2.46; Si 1.91 -0.80 2.55; O 0.57 -1.70 2.83; Si -2.64 1.41 1.54; Si 2.84 -0.33 -1.91; O 2.62 -1.83 -1.35; O -2.87 -1.83 -1.01; O 0.36 2.10 2.90"}, "cell 2": {"from_its_crystal_eV": 1.91, "film's_bonds_changed": {"broken": {"Si–O": 3}}, "neighbours_Å": "O 1.94, O 1.96, O 2.01, O 2.19, O 2.96", "guest's_Bader_charge_e": 2.41, "cell's_moment_μB": 0.0, "highest_filled_level": {"over_the_film's_valence_edge_eV": 3.47, "share_on_the_guest": 0.21}, "lowest_empty_level": {"over_the_film's_valence_edge_eV": 5.05, "share_on_the_guest": 0.12}, "atoms_within_3.6_Å_of_the_guest_xyz": "O 0.63 1.83 0.02; O 0.27 -0.53 -1.87; O 1.05 -0.82 1.50; O -1.50 -1.17 1.09; Si -2.57 0.21 0.84; O 2.85 -0.74 -0.32; Si 2.46 -1.45 1.10; Si -0.20 3.20 -0.10; Si 1.21 -1.11 -3.04; Si -1.43 -2.74 1.59; O -0.23 -3.47 0.80; O -1.50 3.06 -1.07"}}}, "+1": {"mean_from_its_crystal_eV": {"r²SCAN": 1.39, "r²SCAN+rVV10": 1.26, "PBEsol": 1.56}, "mean_from_the_free_atom_eV": {"r²SCAN": -4.97, "r²SCAN+rVV10": -5.43, "PBEsol": -5.5, "HSE06": -4.81, "DD-PBE0": -4.94}, "r²SCAN_lowest_sites": {"cell 1": {"from_its_crystal_eV": 1.84, "charge_correction_in_that_eV": 0.46, "film's_bonds_changed": {"broken": {"Si–O": 2}}, "neighbours_Å": "O 1.92, O 1.93, O 2.11, O 2.19, O 2.43", "guest's_Bader_charge_e": 2.52, "cell's_moment_μB": 1.0, "guest's_Hirshfeld_moment_μB": 0.29, "highest_filled_level": {"over_the_film's_valence_edge_eV": 2.43, "share_on_the_guest": 0.22}, "lowest_empty_level": {"over_the_film's_valence_edge_eV": 4.04, "share_on_the_guest": 0.26}, "atoms_within_3.6_Å_of_the_guest_xyz": "O 1.32 -1.10 0.86; O -1.75 -0.54 0.62; O 0.81 -0.73 -1.80; O 0.49 2.13 0.13; O -0.15 0.91 2.24; Si -0.94 -0.93 -2.42; Si 0.37 2.41 1.83; O -1.12 -2.41 -1.64; Si -3.14 0.24 0.89; Si 1.44 -2.08 2.14; O -2.75 1.80 1.22; Si 2.14 -1.57 -2.32"}, "cell 2": {"from_its_crystal_eV": 0.95, "charge_correction_in_that_eV": 0.48, "film's_bonds_changed": {"broken": {"Si–O": 2}, "made": {"Si–Si": 1}}, "neighbours_Å": "O 1.90, O 1.91, O 2.33, O 2.41, O 2.44", "cell's_moment_μB": 1.0, "guest's_Hirshfeld_moment_μB": 0.72, "highest_filled_level": {"over_the_film's_valence_edge_eV": 3.29, "share_on_the_guest": 0.62}, "atoms_within_3.6_Å_of_the_guest_xyz": "O -0.59 -0.99 -1.51; O 0.93 -1.36 0.95; O 0.46 2.04 -1.02; O 2.29 0.74 0.13; O -0.79 2.05 1.07; Si -0.76 2.96 -0.32; Si 2.10 2.14 -0.69; O -2.27 -2.06 0.91; Si 2.09 -2.40 0.51; Si -1.60 -1.75 -2.52; O -1.30 0.62 3.20; O -2.17 2.66 -0.98; O 1.82 -2.94 -0.98"}}}, "+2": {"mean_from_its_crystal_eV": {"r²SCAN": 1.64, "r²SCAN+rVV10": 1.43, "PBEsol": 1.66}, "mean_from_the_free_atom_eV": {"r²SCAN": -4.72, "r²SCAN+rVV10": -5.25, "PBEsol": -5.4, "HSE06": -4.89, "DD-PBE0": -5.3}, "r²SCAN_lowest_sites": {"cell 1": {"from_its_crystal_eV": 2.25, "charge_correction_in_that_eV": 1.72, "film's_bonds_changed": {"broken": {"Si–O": 2}}, "neighbours_Å": "O 1.88, O 1.89, O 2.14, O 2.19, O 2.42, O 2.68, O 3.01", "guest's_Bader_charge_e": 2.71, "cell's_moment_μB": 0, "highest_filled_level": {"over_the_film's_valence_edge_eV": -1.22, "share_on_the_guest": 0.01}, "lowest_empty_level": {"over_the_film's_valence_edge_eV": 2.89, "share_on_the_guest": 0.03}, "atoms_within_3.6_Å_of_the_guest_xyz": "O 0.04 0.04 -1.88; O 1.82 -0.31 0.39; O -1.29 -1.71 0.13; O -0.07 1.86 1.16; O -2.36 0.52 -0.08; O 0.04 -0.26 2.67; O 0.85 -2.79 -0.71; Si -2.87 -1.08 -0.06; Si -0.10 1.36 2.78; Si 2.78 -1.33 1.23; Si -0.62 -3.34 -0.22; Si 0.72 -0.34 -3.33; Si -2.85 2.04 -0.65; O -1.77 3.12 -0.13; O 1.81 -2.10 2.29"}, "cell 2": {"from_its_crystal_eV": 1.02, "charge_correction_in_that_eV": 1.79, "film's_bonds_changed": {"broken": {"Si–O": 2}, "made": {"Si–Si": 1}}, "neighbours_Å": "O 1.87, O 1.88, O 2.21, O 2.27, O 2.34, O 2.99", "guest's_Bader_charge_e": 2.69, "cell's_moment_μB": 0, "lowest_empty_level": {"over_the_film's_valence_edge_eV": 3.01, "share_on_the_guest": 0.61}, "atoms_within_3.6_Å_of_the_guest_xyz": "O -0.49 -0.85 -1.59; O 0.91 -1.41 0.84; O 2.11 0.60 -0.21; O -0.96 1.88 0.83; O 0.36 1.98 -1.21; O -2.25 -1.81 0.79; Si -0.90 2.87 -0.56; Si 2.02 2.09 -0.96; Si 2.03 -2.50 0.31; O -1.34 0.57 2.95; Si -1.51 -1.65 -2.64; Si -1.82 1.97 2.29; Si 3.51 -0.08 0.55; O 1.70 -2.94 -1.19"}}}, "+3": {"mean_from_its_crystal_eV": {"r²SCAN": 4.36, "r²SCAN+rVV10": 4.07, "PBEsol": 4.53}, "mean_from_the_free_atom_eV": {"r²SCAN": -2.0, "r²SCAN+rVV10": -2.61, "PBEsol": -2.53, "HSE06": -2.43, "DD-PBE0": -3.53}, "r²SCAN_lowest_sites": {"cell 1": {"from_its_crystal_eV": 4.38, "charge_correction_in_that_eV": 3.69, "film's_bonds_changed": "none", "neighbours_Å": "O 2.09, O 2.17, O 2.21, O 2.24, O 2.32", "guest's_Bader_charge_e": 2.26, "cell's_moment_μB": 1.0, "guest's_Hirshfeld_moment_μB": 0.81, "highest_filled_level": {"over_the_film's_valence_edge_eV": -0.37, "share_on_the_guest": 0.74}, "lowest_empty_level": {"over_the_film's_valence_edge_eV": 1.39, "share_on_the_guest": 0.71}, "atoms_within_3.6_Å_of_the_guest_xyz": "O 0.16 1.47 1.47; O 0.94 -1.72 -0.91; O -1.82 -0.50 -1.16; O -0.73 1.66 -1.31; O 2.08 -0.54 0.87; Si 2.57 -1.49 -0.42; Si -1.98 0.88 -2.13; O -2.48 1.51 1.44; Si -1.23 1.94 2.37; Si 1.34 2.75 1.27; O 2.67 1.94 0.90; O 0.72 3.48 -0.01; O -1.16 -3.16 1.20; Si -2.52 -2.01 -1.56; Si -0.27 3.34 -1.28; Si 0.34 -3.13 -1.74; Si 3.17 0.57 1.60"}, "cell 2": {"from_its_crystal_eV": 4.34, "charge_correction_in_that_eV": 3.73, "film's_bonds_changed": "none", "neighbours_Å": "O 2.19, O 2.20, O 2.25, O 2.26, O 2.30, O 2.30, O 2.97", "guest's_Bader_charge_e": 2.26, "cell's_moment_μB": 1.0, "guest's_Hirshfeld_moment_μB": 0.77, "highest_filled_level": {"over_the_film's_valence_edge_eV": 0.49, "share_on_the_guest": 0.69}, "lowest_empty_level": {"over_the_film's_valence_edge_eV": 1.99, "share_on_the_guest": 0.66}, "atoms_within_3.6_Å_of_the_guest_xyz": "O 1.45 1.61 0.31; O -0.29 -0.14 2.18; O 1.78 -1.28 -0.53; O -0.53 -2.03 -0.85; O -0.74 2.10 -0.54; O -2.11 0.49 0.77; Si 0.39 2.89 0.36; Si 0.96 -2.76 -0.47; O 1.84 0.65 -2.23; Si -2.36 1.86 -0.14; Si -1.95 0.22 2.41; Si 2.89 -0.28 -1.37; O -0.13 2.84 1.85; O 0.72 -3.16 1.06"}}}}, "run_times": ["the guest's starting places, by geometry alone, 2 runs: 7 to 8 s each on 4 vCPUs (AMD EPYC 9755).", "relaxations with a learned potential, and not DFT, 16 runs (109 atoms): 3 to 22 s each on one shared H100.", "relaxations at each charge, in r²SCAN at the searches' cutoff, in our DFT code, 2 runs (109 atoms): 125 to 130 s each on one H100.", "single points in r²SCAN, then r²SCAN+rVV10, then PBEsol, with the search for lower states, in our DFT code, 10 runs (108 to 109 atoms): 51 to 1,251 s each on 8 vCPUs (AMD EPYC, AMD EPYC 9755).", "single points in HSE06, then DD-PBE0, with the search for lower states, in our DFT code, 2 runs (108 atoms): 14 to 21 s each on one H200.", "single points in HSE06, then DD-PBE0, with the search for lower states, in our DFT code, 8 runs (109 atoms): 26 to 96 s each on one H100.", "relaxations of the film with the guest taken out, in r²SCAN at the searches' cutoff, in our DFT code, 2 runs (108 atoms): 544 to 559 s each on 4 vCPUs (AMD EPYC 9755).", "single points in r²SCAN, with the search for lower states, in our DFT code (108 atoms): 103 s on 8 vCPUs (AMD EPYC 9755).", "relaxations at each charge, in r²SCAN at the searches' cutoff, in our DFT code (109 atoms): 902 s on 4 vCPUs (AMD EPYC 9755).", "the free atom in r²SCAN, in our DFT code (1 atoms): 132 s on 8 vCPUs (AMD EPYC).", "the free atom in r²SCAN+rVV10, in our DFT code (1 atoms): 177 s on 8 vCPUs (AMD EPYC).", "the free atom in PBEsol, in our DFT code (1 atoms): 54 s on 8 vCPUs (AMD EPYC).", "the free atom in HSE06, in our DFT code (1 atoms): 108 s on 8 vCPUs (AMD EPYC).", "the free atom in DD-PBE0, in our DFT code (1 atoms): 242 s on 8 vCPUs (AMD EPYC 9755).", "the guest's own crystal, relaxed in r²SCAN, in our DFT code (2 atoms): 23 s on 8 vCPUs (AMD EPYC).", "the guest's own crystal, relaxed in r²SCAN+rVV10, in our DFT code (2 atoms): 26 s on 8 vCPUs (AMD EPYC).", "the guest's own crystal, relaxed in PBEsol, in our DFT code (2 atoms): 13 s on 8 vCPUs (AMD EPYC)."]}